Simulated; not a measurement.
{"formula": "Ag5BiF8", "space_group": "I-4m2", "property": "electric field gradients and quadrupole couplings", "method": {"name": "r²SCAN", "program": "dft", "known_error": "In our tests on 74 crystals, 83 quadrupole couplings of various elements lay typically 10% from the measured ones, and within 25% four times in five, though small ones can be far off."}, "notes": ["The gradients are for atoms at rest. Vzz is the tensor's principal value of largest size. A coupling is the size of eQVzz/h, for the isotope's tabulated quadrupole moment Q (Stone, IAEA, INDC(NDS)-0833, 2021, and for Bi arXiv:2503.19488). A site's number counts its element's sites in the structure's order. The gradients are calculated with harder PAW data than usual, which can change the gradients at elements other than Bi by about a tenth.", "Spin–orbit coupling is left out, which can move the gradients at and beside Bi. In our tests it moved some heavy elements' by next to nothing, and Bi's in Bi₂Se₃ by over half.", "The remaining notes are on the crystal's structure and ground state.", "r²SCAN puts Cu's and Ag's filled d levels too high, so such a compound's gap is typically 1 to 2 eV too narrow, and can close."], "structure": {"cell": {"a": 7.478, "c": 7.419}, "sites": [["Ag", "2a", 0, 0, 0], ["Ag", "8i", 0.249, 0, 0.328], ["Bi", "2c", 0, 0.5, 0.25], ["F", "8i", 0.2051, 0, 0.6539], ["F", "8i", 0.3168, 0, 0.0143]], "relaxed_in": "r²SCAN", "starting_structure": "a calculated one from the Alexandria database"}, "values": {"sites": {"Ag1": {"Vzz_1e21_V_per_m2": 14.1, "asymmetry": 0.0}, "Ag2": {"Vzz_1e21_V_per_m2": 4.26, "asymmetry": 0.53}, "Bi": {"Vzz_1e21_V_per_m2": 0.68, "asymmetry": 0.0, "Vzz_axis": "along c", "isotope": "209Bi", "quadrupole_coupling_size_MHz": 6.93, "highest_NQR_line_MHz": 1.16}, "F1": {"Vzz_1e21_V_per_m2": 3.17, "asymmetry": 0.44}, "F2": {"Vzz_1e21_V_per_m2": 5.52, "asymmetry": 0.72}}}, "ground_state": {"method": "r²SCAN", "program": "dft", "energy_above_hull_meV_per_atom": 7, "magnetic_order": "none"}, "notes_on_the_results": {"notes": ["By Löwdin's projections, Bi's p orbital along the axis of Vzz holds 0.43 electrons, and the two across it 0.42 each on average. These counts move charge from anions to cations, so they compare only between sites with like neighbours, and to about 0.03 electron. In our tests an imbalance of under 0.2 electron followed the gradient poorly.", "The remaining notes are on the crystal's structure and ground state.", "Another structure of this formula, one built by analogy with a form of TlAg₅F₈, in space group I-4, lies 6 meV per atom below the crystal."]}, "run_times": {"this_property": ["r²SCAN single point with electric field gradients (14 atoms, 192 k-points, 800 eV cutoff): 27 s on 4 vCPUs (AMD EPYC).", "r²SCAN single point (14 atoms, 192 k-points): 13 s on 4 vCPUs (AMD EPYC).", "Together these used 2.7 vCPU-minutes."]}}